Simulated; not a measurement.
{"formula": "YbPS3", "space_group": "P2_1/c", "property": "relaxed structure and formation energy", "method": {"name": "r²SCAN", "program": "our DFT code", "known_error": "On compounds other than oxides and halides in our tests, it missed measured formation enthalpies by 0.06 eV per atom and volumes by 1.6% on average. Its competing phases and elements may have used any of our builds. Put on one zero, their energies agreed within 0.13 meV per atom in nine of ten, but about one magnetic run in fifty ended in another state."}, "notes": ["A learned potential took the relaxation's first steps, and DFT finished it. No distortion of lower symmetry was looked for, except any that an order of spins or orbitals brings, so the crystal may be unstable against one.", "The values with spin–orbit coupling rest on a further run, with no atom moved. All the others leave it out. In our tests on six compounds, our DFT code and VASP differed by 0.01 eV per atom on average in the coupling's effect on the formation energy.", "The hull is built from a list of measured and predicted phases of these elements, in the same method. Most of those were relaxed by a learned potential and then loosely by DFT, which in a few left the potential's cell as it was.", "A label such as S1 counts that element's sites, in the structure's order.", "The formation energy is relative to fcc Yb, black P (measured enthalpies usually start from red P or else from white P, which lies higher) and orthorhombic S₈.", "Our list of phases has no other structure of this formula, so none was compared.", "r²SCAN binds trivalent Yb too weakly, by about 0.6 eV for each Yb atom beyond its usual error, and divalent YbCl₂ by 0.4, in our tests against measurement.", "With spin–orbit coupling a gap in r²SCAN is usually too narrow, so it needn't be nearer the real one than the gap without."], "caution": "Some of these results are doubtful; see the notes after them.", "values": {"formation_energy_eV_per_atom": -1.216, "energy_above_hull_meV_per_atom": 0, "cohesive_energy_eV_per_atom": 4.07, "band_gap_eV": 0.7, "gap_is_direct": true, "least_direct_gap_eV": 0.7, "density_g_per_cm3": 4.63, "volume_Å3_per_atom": 21.53, "magnetic_order": "none", "formation_energy_with_spin_orbit_eV_per_atom": -1.198, "band_gap_with_spin_orbit_eV": 0.34, "least_direct_gap_with_spin_orbit_eV": 0.34, "dimensions_of_bonding": 3, "is_polar": false, "nearest_neighbours_Å": {"P–S": 2.02, "Yb–S": 2.84}, "neighbours": {"Yb": "8 S at 2.84 to 3.17 Å", "P": "3 S (1 at 2.02, 1 at 2.03 and 1 at 2.04 Å) and 1 P at 2.22 Å", "S1": "1 P at 2.04 Å and 3 Yb (1 at 2.90, 1 at 2.91 and 1 at 3.17 Å)", "S2": "1 P at 2.03 Å and 3 Yb (1 at 2.98, 1 at 3.00 and 1 at 3.16 Å)", "S3": "1 P at 2.02 Å and 2 Yb at 2.84 and 2.89 Å"}, "shortest_distances_of_other_pairs_Å": {"Yb–P": 3.52}, "lowest_mixture_of_other_formulas": [{"formula": "YbPS4", "space_group": "I4_1/acd", "share_of_atoms": 0.743, "formation_energy_eV_per_atom": -1.055, "structure_is_from": "the Materials Project"}, {"formula": "Yb8S11", "space_group": "Cmcm", "share_of_atoms": 0.181, "formation_energy_eV_per_atom": -2.197, "structure_is_by_analogy": true}, {"formula": "P", "share_of_atoms": 0.076}], "energy_above_that_mixture_meV_per_atom": -34}, "structure": {"cell": {"a": 6.497, "b": 7.245, "c": 11.02, "beta": 123.9}, "sites": [["Yb", "4e", 0.2098, 0.1217, 0.2522], ["P", "4e", 0.1383, 0.6088, 0.066], ["S", "4e", 0.078, 0.1895, 0.932], ["S", "4e", 0.2762, 0.6918, 0.9487], ["S", "4e", 0.39, 0.0113, 0.76]], "relaxed_in": "r²SCAN", "before_relaxation": {"source": "a calculated one from the Open Quantum Materials Database", "space_group": "P2_1/c", "cell": {"a": 6.514, "b": 7.289, "c": 11.006, "beta": 124.23}, "sites": [["Yb", "4e", 0.2118, 0.1209, 0.2513], ["P", "4e", 0.1375, 0.6091, 0.0669], ["S", "4e", 0.0816, 0.1913, 0.9335], ["S", "4e", 0.2785, 0.6924, 0.9518], ["S", "4e", 0.3877, 0.0084, 0.7634]]}}, "notes_on_the_results": {"notes": ["With a gap as narrow as this crystal's, r²SCAN can put the wrong valley lowest, as it does in Ge.", "Through its 8 S, Yb shares edges with 4 Yb and 2 P, and corners with 6 Yb and 4 P. Through its 3 S, P shares edges with 2 Yb, and corners with 4 Yb.", "The relaxed crystal is itself among the listed phases, one built by analogy with a form of CaPS₃.", "No moments survive from a start with parallel spins.", "The band gap is direct, at the zone-boundary point k = (0.5, 0, 0). The valence bands are as high at a point near k = (0.18, 0, 0.22), to within 0.01 eV. r²SCAN puts ytterbium's filled 4f states too high, so the real gap may be much wider than r²SCAN's. Here k is in the reciprocal axes of the conventional cell."]}, "run_times": {"relaxation_and_ground_state": ["The learned potential PET-MAD, first guess at the structure, which DFT may not use (20 atoms): 18 s on 4 vCPUs (AMD EPYC).", "Our DFT code, r²SCAN single point, 2 runs (20 atoms): 19 s (36 k-points) and 36 s (24 k-points, spin-polarised) on 4 vCPUs (Intel Xeon).", "Our DFT code, r²SCAN single point, 2 runs (20 atoms, 96 k-points): 18 s each on 16 vCPUs (Intel Xeon).", "Our DFT code, r²SCAN relaxation (20 atoms, 54 k-points, 6 steps): 30 s on 16 vCPUs (Intel Xeon).", "Our DFT code, r²SCAN single point with band energies, 2 runs (20 atoms, 60 k-points): 24 s (bands at 126 k-points) and 36 s (bands at 42 k-points) on 16 vCPUs (Intel Xeon).", "Our DFT code, r²SCAN+SOC single point with band energies, 2 runs (20 atoms, 36 k-points): 33 s (bands at 15 k-points) and 33 s (with a search for the band edges over many further k-points) on 16 vCPUs (Intel Xeon).", "Together these used 56 vCPU-minutes."]}}